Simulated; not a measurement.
{"formula": "La2OSBr2", "space_group": "Pmc2_1", "property": "band gap", "method": {"name": "HSE06, without phonons or spin–orbit coupling, but for the values that name the coupling", "program": "dft", "known_error": "In our tests on 150 semiconductors to which it gave 1 to 4 eV, HSE06 missed the measured gap by 0.3 eV on average, and was up to about 1 eV too narrow in ionic ones."}, "notes": ["In our tests on 16 gaps under 4 eV, HSE06 with the coupling was 0.2 eV narrower than measured on average, and it can be 1 eV narrower in an ionic crystal.", "Coordinates of k are in the reciprocal axes of the conventional cell."], "caution": "The crystal's structure or ground state is in some doubt; see the notes after the results.", "values": {"band_gap_eV": 3.58, "gap_type": "indirect", "valence_top_at": "Γ", "conduction_bottom_at": "zone-boundary point k = (0, 0.5, 0)", "least_direct_gap_eV": 3.62, "least_direct_gap_at": "zone-boundary point k = (0, 0.5, 0)", "band_gap_with_spin_orbit_eV": 3.51}, "structure": {"cell": {"a": 4.164, "b": 10.415, "c": 7.283}, "sites": [["La", "2a", 0, 0.0794, 0], ["La", "2b", 0.5, 0.239, 0.416], ["O", "2a", 0, 0.137, 0.3416], ["S", "2b", 0.5, 0.0538, 0.7023], ["Br", "2a", 0, 0.3986, 0.6132], ["Br", "2b", 0.5, 0.3021, 0.0206]], "relaxed_in": "r²SCAN+rVV10", "starting_structure": "a calculated one from the Alexandria database"}, "ground_state": {"method": "r²SCAN+rVV10", "program": "dft", "energy_above_hull_meV_per_atom": 98, "band_gap_eV": 2.89, "magnetic_order": "none"}, "notes_on_the_results": {"notes": ["The gap with spin–orbit coupling is HSE06's, less the 0.07 eV that the coupling takes from the gap in r²SCAN on this structure.", "The remaining notes are on the crystal's structure and ground state.", "The crystal's relaxation moved far from the starting structure."]}, "run_times": {"this_property": ["HSE06 single point (12 atoms, 32 k-points): 32 s on 16 vCPUs (Intel Xeon).", "r²SCAN single point, 2 runs (12 atoms): 14 s (36 k-points) and 44 s (126 k-points) on 4 vCPUs (Intel Xeon).", "r²SCAN single point with band energies (12 atoms, 36 k-points, bands at 68 k-points): 12 s on 16 vCPUs (Intel Xeon).", "r²SCAN single point with band energies, 2 runs (12 atoms, 36 k-points): 25 s (bands at 7 k-points) and 29 s (bands at 15 k-points) on 4 vCPUs (Intel Xeon).", "r²SCAN+SOC single point with band energies (12 atoms, 36 k-points, with a search for the band edges over many further k-points): 1.8 min on 16 vCPUs (Intel Xeon).", "Together these used 47 vCPU-minutes.", "Of these, the runs added for a study of the band edges with spin–orbit coupling (methods run: r²SCAN, r²SCAN+SOC) used 39 vCPU-minutes.", "A calculation may also rest on runs that weren't added for it."]}}